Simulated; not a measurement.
{"material": "amorphous Si₃₀Te₅₀S₂₀", "nominal_atomic_percent": {"S": 20.0, "Si": 30.0, "Te": 50.0}, "how_its_cells_were_made": "A learned potential (a NEP) cooled 6 melts of about 100 atoms (starting temperature 1200 K) at 0.7 K/ps, under 0.3 GPa, and another, PET-MAD, annealed them. VASP, in r²SCAN+rVV10 without spin, then relaxed each glass's atoms and volume at 0 K. The melts were cooled under a load, which was chosen to bring six trial glasses near their measured densities. So fast a quench leaves more disorder than a real glass has, and the composition may really crystallise or unmix.", "cell": "Number 2 of 6. One cell's values scatter about the glass's.", "atoms_in_the_cell": {"S": 20, "Si": 30, "Te": 50}, "structure": {"method": "A learned potential's quench, last relaxed in r²SCAN+rVV10 by our DFT code.", "cubic_cell_side_angstrom": 14.986, "positions_angstrom": {"S": [[5.11, 6.49, 14.84], [2.14, 1.72, 6.61], [13.48, 8.19, 10.98], [10.45, 10.34, 7.61], [1.41, 13.78, 12.03], [5.11, 0.14, 6.23], [12.31, 7.44, 7.72], [4.5, 13.23, 10.25], [11.24, 10.58, 12.58], [13.6, 1.16, 14.91], [8.3, 3.12, 3.8], [11.32, 9.04, 4.51], [10.84, 12.58, 4.82], [8.33, 10.24, 4.69], [5.05, 7.74, 11.68], [8.16, 1.49, 7.45], [4.97, 1.71, 9.28], [14.96, 1.08, 3.75], [14.71, 10.95, 13.28], [14.17, 13.35, 5.84]], "Si": [[6.04, 1.69, 7.41], [11.44, 1.38, 14.71], [5.51, 0.11, 10.63], [1.22, 11.03, 8.46], [12.12, 6.98, 9.84], [10.23, 10.78, 3.83], [13.97, 0.51, 5.58], [0.6, 11.84, 11.51], [14.36, 6.92, 0.28], [1.31, 13.33, 5.36], [8.56, 1.51, 2.37], [0.04, 1.81, 7.22], [9.74, 9.19, 5.96], [9.98, 12.24, 6.79], [11.85, 8.54, 12.34], [3.51, 13.41, 12.16], [6.19, 3.01, 4.16], [10.75, 6.19, 6.97], [13.79, 3.2, 14.27], [2.32, 7.51, 7.36], [12.18, 3.54, 6.06], [1.78, 0.58, 4.83], [5.55, 0.76, 4.22], [10.48, 14.86, 13.15], [12.75, 11.81, 13.47], [6.38, 6.89, 13.14], [4.99, 6.54, 9.87], [7.78, 14.61, 10.52], [6.4, 5.67, 1.39], [8.43, 14.49, 8.3]], "Te": [[14.79, 8.64, 2.05], [11.18, 5.35, 4.64], [5.09, 12.85, 0.74], [7.49, 4.76, 12.34], [4.61, 8.38, 8.14], [5.6, 3.95, 6.41], [3.71, 8.35, 4.06], [2.35, 4.83, 13.69], [1.42, 11.97, 3.21], [14.11, 12.01, 9.48], [10.8, 3.98, 8.33], [6.83, 9.48, 1.18], [4.73, 4.1, 2.4], [12.47, 12.39, 0.94], [11.42, 3.58, 13.48], [9.94, 7.69, 10.92], [8.51, 4.68, 0.45], [11.95, 7.31, 14.55], [3.31, 4.7, 9.6], [7.09, 5.21, 9.59], [14.25, 1.31, 9.45], [8.06, 8.68, 13.83], [14.37, 4.61, 1.31], [2.51, 8.13, 1.63], [0.58, 9.24, 6.81], [3.4, 0.73, 2.92], [12.51, 13.87, 12.02], [4.15, 11.67, 3.09], [1.22, 6.44, 9.31], [12.92, 4.55, 10.03], [14.52, 4.14, 6.33], [7.61, 7.39, 2.8], [4.54, 0.62, 12.9], [2.75, 12.67, 7.3], [4.15, 11.38, 13.55], [2.59, 6.11, 5.29], [8.49, 7.25, 6.94], [11.05, 1.25, 2.2], [10.86, 13.88, 8.45], [7.5, 12.65, 6.88], [0.49, 3.32, 12.35], [7.43, 14.39, 3.2], [1.15, 7.25, 13.45], [11.54, 1.18, 5.63], [2.36, 10.25, 10.62], [8.62, 13.33, 13.94], [9.44, 1.35, 11.33], [9.99, 11.15, 1.37], [8.17, 12.32, 11.44], [7.7, 2.06, 0.06]]}}, "density": {"method": "The volume that VASP's r²SCAN+rVV10 gave after the learned potential's quench.", "known_error": "It was about 4% under the measured density in 32 chalcogenide glasses and films.", "g_per_cm3": 3.88}, "thermal_conductivity": {"method": "Calculated by the harmonic theory of Allen and Feldman, in r²SCAN+rVV10 without spin, by our plane-wave PAW DFT code. That relaxed the cell's atoms again at its volume, to 0.003 eV/Å, and found its force constants by perturbation theory, at 300 eV and Γ. They were interpolated to 4×4×4 wavevectors, with the long-ranged forces of the Born charges. A mode's diffusivity sums its couplings to the others by the heat flux, and we gave that sum's delta function a Gaussian's standard deviation of 0.48 meV, which is four spacings of the lower half of the modes. The modes have Bose–Einstein statistics, and the structure is frozen at every temperature. Anharmonicity, the long free paths of sound waves, any electrons' heat and a film's interfaces are left out.", "known_error": "It usually reads low, and it failed its check on changes. For about 35 chalcogenide glasses and films at room temperature, it gave a median of about 0.75 of the measured value, and 0.6 to 1.15 for eight in ten. Most bulk selenides read about 0.7, as did Ge₂Sb₂Te₅, the best-measured film, while one laboratory's films and two Te-rich glasses mostly read high. It followed the changes among bulk Ge–Ga–Se glasses, but among like tellurides it did worse than assuming none. Other temperatures are unchecked, and many such glasses soften or crystallise below 600 K.", "at_300_k_w_per_m_k": 0.118, "along_x_y_and_z_at_300_k_w_per_m_k": [0.103, 0.119, 0.131], "by_temperature_w_per_m_k": {"100 K": 0.105, "150 K": 0.111, "200 K": 0.114, "250 K": 0.116, "300 K": 0.118, "400 K": 0.119, "500 K": 0.12, "600 K": 0.121}}, "dielectric_response": {"method": "Perturbation theory in r²SCAN+rVV10 by our DFT code, on one shifted k-point, with the ions' part from the harmonic modes at Γ. One soft mode can dominate that part in a cell.", "known_error": "These weren't checked against measurements, and defect levels in a quenched cell's gap can inflate them. In 99 chalcogenide cells the electronic constant was a median 6% above that of a method in VASP, and the static one 9%.", "electronic_dielectric_constant": 7.0, "static_dielectric_constant": 9.07, "mean_born_charges_e": {"S": -1.68, "Si": 2.06, "Te": -0.56}}, "run_times": ["r²SCAN+rVV10 relaxation, perturbation theory with a field and Allen–Feldman sums in our DFT code (100 atoms): 879 s on 16 vCPUs (AMD EPYC)."]}